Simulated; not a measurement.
{"formula": "CaY2Ga9", "space_group": "P4/mmm", "property": "electric field gradients and quadrupole couplings", "method": {"name": "r²SCAN", "program": "dft", "known_error": "In our tests on 74 crystals, 83 quadrupole couplings of various elements lay typically 10% from the measured ones, and within 25% four times in five, though small ones can be far off."}, "notes": ["The gradients are for atoms at rest. Vzz is the tensor's principal value of largest size. A coupling is the size of eQVzz/h, for the isotope's tabulated quadrupole moment Q (Stone, IAEA, INDC(NDS)-0833, 2021). A site's number counts its element's sites in the structure's order."], "caution": "Some of these results are doubtful; see the notes after them.", "values": {"sites": {"Ca": {"Vzz_1e21_V_per_m2": 0.33, "asymmetry": 0.0, "isotope": "43Ca", "quadrupole_coupling_size_MHz": 0.326, "highest_NQR_line_MHz": 0.07}, "Y": {"Vzz_1e21_V_per_m2": -0.49, "asymmetry": 0.0}, "Ga1": {"Vzz_1e21_V_per_m2": 4.0, "asymmetry": 0.0, "Vzz_axis": "along c", "isotope": "69Ga", "quadrupole_coupling_size_MHz": 16.5, "highest_NQR_line_MHz": 8.27}, "Ga2": {"Vzz_1e21_V_per_m2": 7.19, "asymmetry": 0.07, "Vzz_axis": "at right angles to c", "isotope": "69Ga", "quadrupole_coupling_size_MHz": 29.7, "highest_NQR_line_MHz": 14.9}, "Ga3": {"Vzz_1e21_V_per_m2": 7.12, "asymmetry": 0.0, "Vzz_axis": "along c", "isotope": "69Ga", "quadrupole_coupling_size_MHz": 29.4, "highest_NQR_line_MHz": 14.7}, "Ga4": {"Vzz_1e21_V_per_m2": 5.66, "asymmetry": 0.03, "Vzz_axis": "at right angles to c", "isotope": "69Ga", "quadrupole_coupling_size_MHz": 23.4, "highest_NQR_line_MHz": 11.7}}}, "structure": {"cell": {"a": 4.26, "c": 12.782}, "sites": [["Ca", "1a", 0, 0, 0], ["Y", "2g", 0, 0, 0.3353], ["Ga", "1c", 0.5, 0.5, 0], ["Ga", "2e", 0, 0.5, 0.5], ["Ga", "2h", 0.5, 0.5, 0.3339], ["Ga", "4i", 0, 0.5, 0.1665]], "relaxed_in": "r²SCAN", "starting_structure": "a calculated one from the Alexandria database"}, "ground_state": {"method": "r²SCAN", "program": "dft", "energy_above_hull_meV_per_atom": 113, "magnetic_order": "none"}, "notes_on_the_results": {"notes": ["By Löwdin's projections, Ga2's p orbital along the axis of Vzz holds 0.56 electrons, and the two across it 0.72 each on average; Ga3's p orbital along the axis of Vzz holds 0.55 electrons, and the two across it 0.72 each on average; Ga4's p orbital along the axis of Vzz holds 0.56 electrons, and the two across it 0.70 each on average. These counts move charge from anions to cations, so they compare only between sites with like neighbours, and to about 0.03 electron. In our tests an imbalance of under 0.2 electron followed the gradient poorly.", "At Ca and Y, a coarser mesh of k-points may change the gradient by up to a quarter, or by 0.04 × 10²¹ V/m² where it is small."]}, "run_times": {"this_property": ["r²SCAN single point with electric field gradients (12 atoms, 864 k-points): 10 s on 16 vCPUs (AMD EPYC).", "r²SCAN single point with electric field gradients (12 atoms, 384 k-points): 20 s on 4 vCPUs (AMD EPYC).", "r²SCAN single point (12 atoms, 384 k-points): 20 s on 4 vCPUs (AMD EPYC).", "Together these used 5.3 vCPU-minutes."]}}